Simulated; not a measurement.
{"formula": "Li(H2SeO3)(HSeO3)", "space_group": "Pc", "property": "relaxed structure and ground state", "method": {"name": "r²SCAN+D3", "program": "dft", "in_general": "The crystal is relaxed with density functional theory in a plane-wave PAW code, using r²SCAN+D3, with spin. That is r²SCAN, a meta-GGA functional, with the D3(BJ) correction for dispersion forces. DFT starts from a learned potential's guess (PET-MAD or PET-OMat) where that lies near the starting structure, and from the starting structure too where the guess goes far. A few collinear magnetic orders are tried wherever a moment survives, and the relaxation keeps the starting symmetry unless such an order lowers it. All this is at 0 K, for perfectly ordered crystals, without zero-point energy, spin–orbit coupling or a Hubbard U. D3 adds an attraction between pairs of atoms, whose strength goes by their elements and their numbers of neighbours. It is used with Becke–Johnson damping and without its three-body term. D4 has one, but its pair terms differ too, since they depend on charges and have other fitted numbers. In the binding between layers, chains or molecules, that difference outweighed the triples in about half of 38 crystals that we compared. For some elements the pairs' strength can change abruptly with the number of neighbours, which put steps of up to 75 meV per atom in the energies of their measured crystals as we scaled the cells. Such steps turned up with Cr, Mn, Fe, Co, Ni, Ge, Mo, Tc, Ru, Pd, In, Sn, W, Re, Tl and Pb, though seldom with some of them."}, "structure": {"cell": {"a": 5.4, "b": 7.831, "c": 7.069, "beta": 122.57}, "sites": [["Li", "2a", 0, 0.2418, 0], ["H", "2a", 0.0115, 0.3931, 0.6073], ["H", "2a", 0.5028, 0.2281, 0.5571], ["H", "2a", 0.9043, 0.1472, 0.3315], ["Se", "2a", 0.3337, 0.0996, 0.7755], ["Se", "2a", 0.6143, 0.3959, 0.2265], ["O", "2a", 0.0752, 0.0238, 0.522], ["O", "2a", 0.1773, 0.2756, 0.8053], ["O", "2a", 0.4137, 0.2926, 0.3015], ["O", "2a", 0.5849, 0.2015, 0.718], ["O", "2a", 0.8076, 0.2281, 0.1949], ["O", "2a", 0.9042, 0.4823, 0.4805]], "relaxed_in": "r²SCAN+D3", "starting_structure": "a measured one, of the deuterated compound, from the Crystallography Open Database", "before_relaxation": {"space_group": "Pc", "cell": {"a": 5.447, "b": 7.903, "c": 7.148, "beta": 122.41}, "sites": [["Li", "2a", 0, 0.2433, 0], ["H", "2a", 0.0133, 0.3876, 0.6077], ["H", "2a", 0.4988, 0.2275, 0.5542], ["H", "2a", 0.9005, 0.1484, 0.3247], ["Se", "2a", 0.3295, 0.1008, 0.7674], ["Se", "2a", 0.6189, 0.3946, 0.2291], ["O", "2a", 0.0779, 0.0248, 0.519], ["O", "2a", 0.1717, 0.2737, 0.7975], ["O", "2a", 0.4168, 0.2912, 0.299], ["O", "2a", 0.5755, 0.2012, 0.7121], ["O", "2a", 0.8042, 0.2299, 0.1921], ["O", "2a", 0.9005, 0.4781, 0.4757]]}}, "values": {"volume_Å3_per_atom": 10.5, "density_g_per_cm3": 3.48, "formation_energy_eV_per_atom": -1.127, "band_gap_eV": 4.81, "least_direct_gap_eV": 4.91, "magnetic_order": "none"}, "measured": ["Measured at an unlisted temperature: a = 5.447 Å, b = 7.903 Å, c = 7.148 Å and β = 122.41° (Liminga and Tellgren, Acta Crystallographica B 38, 1551, 1982; COD 2107041). That crystal had deuterium in place of hydrogen. The relaxed volume is 3.0% smaller. In the measured cell, the relaxed fractional coordinates put every atom within 0.05 Å of its measured place."], "notes_on_the_results": {"notes": ["Relaxed Li(H₂SeO₃)(HSeO₃): space group Pc, 24 atoms in the primitive cell, 10.50 Å³ per atom, 3.48 g/cm³", "Neighbours: Li has 6 O at 2.07 to 2.21 Å [LiO₆ octahedron, angles 85 to 93°]. H1, H2 and H3 have 1 O at 1.00 to 1.03 Å, and face 1 O at 1.50 to 1.68 Å (O–H···O 171 to 175°). Se1 and Se2 have 3 O at 1.65 to 1.80 Å [SeO₃ trigonal pyramid]. O1 and O2 have 1 H at 1.50 Å on another atom, 1 Se at 1.68 to 1.69 Å and 1 Li at 2.07 to 2.11 Å. O3 has 1 Se at 1.65 Å and 1 Li at 2.14 Å. O4, O5 and O6 have 1 H at 1.00 to 1.03 Å, 1 Se at 1.76 to 1.80 Å and 1 Li at 2.07 to 2.21 Å.", "Formation energy: −1.127 eV per atom, from bcc Li (space group Im-3m), H₂ molecules, trigonal Se (space group P3_121) and O₂ molecules.", "Magnetism: no moments survive from a start with parallel spins.", "Band gap (r²SCAN+D3): 4.81 eV, indirect, from the zone-boundary point k = (0.5, 0, 0) to the zone-boundary point k = (0.5, 0.5, 0). The least direct gap is 4.91 eV, at a point near k = (0.5, 0.33, 0). Here k is in the reciprocal axes of the conventional cell."]}, "run_times": {"this_calculation": ["The learned potential PET-MAD, first guess at the structure, which DFT may not use (24 atoms): 11 s on 4 vCPUs (Intel Xeon).", "r²SCAN+D3 single point (24 atoms, 40 k-points, spin-polarised): 20 s on 4 vCPUs (AMD EPYC).", "r²SCAN+D3 single point (24 atoms, 144 k-points): 21 s on 16 vCPUs (Intel Xeon).", "r²SCAN+D3 relaxation (24 atoms, 40 k-points, 11 steps): 11 s on 16 vCPUs (AMD EPYC).", "r²SCAN+D3 single point with band energies, 3 runs (24 atoms, 40 k-points): from 12 s (bands at 49 k-points) to 17 s (bands at 109 k-points) on 16 vCPUs, summing to 42 s.", "s-dftd3, D3 dispersion energies at several volumes (24 atoms): 1 s on 4 vCPUs (Intel Xeon).", "Together these used 22 vCPU-minutes."]}}